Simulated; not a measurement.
{"formula": "Na4NiRhO6", "space_group": "C2", "property": "band gap", "method": {"name": "HSE06, without phonons or spin–orbit coupling", "program": "dft", "known_error": "In our tests on 44 magnetic insulators of 3d metals, HSE06 missed the measured gap, mostly an edge of absorption, by 0.7 eV on average, and was usually too wide."}, "notes": ["The least direct gap is taken within one spin.", "HSE06's band edges were sought on its k-mesh, at points where the ground state's bands lie at or near their edges, and where its own levels pointed to a narrower gap. So a place that symmetry doesn't fix is usually taken from those bands, and is only rough.", "An atomic sphere holds only a third to three quarters of a 4d or 5d ion's spin.", "Coordinates of k are in the reciprocal axes of the conventional cell.", "The remaining notes are on the crystal's structure and ground state.", "r²SCAN+U can choose the wrong magnetic order, or give one to a crystal that really has none."], "caution": "Some of these results are doubtful; see the notes after them.", "structure": {"cell": {"a": 5.349, "b": 9.171, "c": 5.584, "beta": 109.24}, "sites": [["Na", "2a", 0, 0, 0], ["Na", "2a", 0, 0.317, 0], ["Na", "2a", 0, 0.661, 0], ["Na", "2b", 0, 0.1575, 0.5], ["Ni", "2b", 0, 0.825, 0.5], ["Rh", "2b", 0, 0.489, 0.5], ["O", "4c", 0.1998, 0.656, 0.7058], ["O", "4c", 0.2556, 0.8466, 0.2929], ["O", "4c", 0.256, 0.9744, 0.7052]], "relaxed_in": "r²SCAN+U (U = 2.4 eV on Ni)", "starting_structure": "a guess, made by putting other elements into another crystal's structure, and relaxing or resizing it with learned potentials"}, "values": {"band_gap_eV": 1.53, "gap_type": "indirect, but nearly direct", "valence_top_at": "near k = (0.32, 0.11, 0.28)", "conduction_bottom_at": "near k = (0.31, 0.3, −0.22)", "least_direct_gap_eV": 1.56, "least_direct_gap_at": "Γ", "sizes_of_the_largest_moments_within_atomic_spheres_μB": {"Ni": 1.07, "Rh": 0.98, "O": 0.21}}, "ground_state": {"method": "r²SCAN+U", "program": "dft", "energy_above_hull_meV_per_atom": 26, "band_gap_eV": 0.3, "magnetic_order": "ferrimagnetic"}, "notes_on_the_results": {"notes": ["Both edges belong to the minority spin.", "HSE06 can hold up moments and open a false gap in a compound of a 4d or 5d metal that is really a metal, as many ruthenates and molybdates are.", "The remaining notes are on the crystal's structure and ground state.", "A distortion to a lower symmetry strains the crystal by up to 1.1% and shifts atoms by up to 0.06 Å, which is averaged out in the structure that is given.", "The ground state leaves out spin–orbit coupling, which is strong on Rh, and can change or remove the moments, and with them the order and any gap."]}, "run_times": {"this_property": ["HSE06 single point with band energies (12 atoms, 4×4×4 k-mesh, bands at 7 k-points, spin-polarised): 34 s on 16 vCPUs (AMD EPYC)."]}}